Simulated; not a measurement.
{"formula": "La2O3", "space_group": "Ia-3", "property": "pair of antisites", "of": {"defect": "La and O on each other's sites", "charge": 0}, "method": {"name": "r²SCAN supercell, relaxed in a fixed cell", "program": "dft", "known_error": "It wasn't checked against measurement; in seven tests a larger cell changed it by up to 0.34 eV, and may change it by more where the two atoms aren't neighbours or leave their sites."}, "notes": ["DFT relaxed at least one pair, and any others may have been relaxed only by a learned potential (PET-OMat).", "Only the neutral defect was calculated, though in a crystal with a gap a charged one may cost less.", "The remaining notes are on the crystal's structure and ground state.", "The gap in r²SCAN is typically 20 to 30% too narrow, by our tests."], "values": {"energy_to_exchange_two_nearby_atoms_eV": null}, "structure": {"cell": {"a": 11.379}, "sites": [["La", "8a", 0, 0, 0], ["La", "24d", 0.2789, 0, 0.25], ["O", "48e", 0.102, 0.1393, 0.6285]], "relaxed_in": "r²SCAN", "starting_structure": "a calculated one from the Materials Project"}, "ground_state": {"method": "r²SCAN", "program": "dft", "energy_above_hull_meV_per_atom": 0, "magnetic_order": "none"}, "notes_on_the_results": {"notes": ["Its energy isn't settled. No pair that was calculated stays exchanged: on relaxing, an atom goes back to its own site, or to another site of its element, or a like atom takes the site that it left."]}, "run_times": {"this_property": ["The learned potential PET-OMat, relaxations of a supercell with an antisite pair, 2 runs (80 atoms): 44 s (3 defect positions) and 4.2 min (8 defect positions) on 16 vCPUs (AMD EPYC).", "r²SCAN relaxation in a fixed cell, 12 runs (80 atoms, 4 k-points): from 82 s (19 steps) to 5.3 min (35 steps) on 16 vCPUs, summing to 29 min.", "r²SCAN single point, 23 runs: from 14 s (40 atoms, 54 k-points) to 73 s (80 atoms, 4 k-points, spin-polarised) on 16 vCPUs, summing to 15 min.", "r²SCAN single point (40 atoms, 2×2×2 k-mesh): 16 s on 4 vCPUs (AMD EPYC).", "Together these used 13 vCPU-hours.", "Its runs, timed or not, include those on the perfect crystal."]}}